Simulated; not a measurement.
{"formula": "Rb3CeBi2S6", "space_group": "C2/m", "property": "magnetic ground state among collinear orders", "method": {"name": "r²SCAN+rVV10", "program": "dft", "known_error": "On compounds of Ce, Yb and the actinides in our tests, it told rightly whether a magnet has a net moment or is an antiferromagnet in 29 of 41, and gave moments to 30 of 43 that have no magnetic order. Its competing phases and elements may have used any of our builds. Put on one zero, their energies agreed within 0.13 meV per atom in nine of ten, but about one magnetic run in fifty ended in another state."}, "notes": ["The moments are spins alone, and a site's is that within a sphere whose radius is about 0.4 of its atom's shortest bond.", "The values with spin–orbit coupling rest on a further run, with no atom moved and the spins started along c. All the others leave it out. A small change in Ce's spin doesn't show that the coupling matters little.", "r²SCAN leaves the 4f electron of trivalent Ce at the Fermi level, which can make an insulator a metal. A partly filled 4f shell has several states in r²SCAN, and a calculation can end in one that is up to 0.1 eV per atom above the lowest.", "The ground state's two gaps alone don't show whether spin–orbit coupling has inverted the bands.", "With spin–orbit coupling a gap in r²SCAN+rVV10 is usually too narrow, unless the bands are inverted, so it needn't be nearer the real one than the gap without.", "The moment on Ce is the spin alone, without the orbital moment, which opposes the spin and is usually larger."], "caution": "Some of these results are doubtful; see the notes after them.", "structure": {"cell": {"a": 7.23, "b": 12.523, "c": 7.999, "beta": 107.53}, "sites": [["Rb", "2a", 0, 0, 0], ["Rb", "4g", 0, 0.3327, 0], ["Ce", "2d", 0, 0.5, 0.5], ["Bi", "4h", 0, 0.1666, 0.5], ["S", "4i", 0.2315, 0, 0.7016], ["S", "8j", 0.235, 0.3322, 0.7015]], "relaxed_in": "r²SCAN+rVV10", "starting_structure": "a calculated one from the Alexandria database"}, "values": {"magnetic_order": "ferromagnetic", "kind_of_order_is_decided_in_this_method": false, "net_moment_μB_per_formula_unit": 1.0, "magnetisation_T": 0.034, "site_moments_μB": {"Ce": 1.0}, "with_spin_orbit": {"sizes_of_spin_moments_μB": {"Ce": 0.99}, "net_spin_moment_μB_per_formula_unit": 0.99}, "without_it_on_the_same_k_points": {"sizes_of_spin_moments_μB": {"Ce": 1.0}, "net_spin_moment_μB_per_formula_unit": 1.0}, "list_of_orders": [{"order": "parallel spins", "energy_meV_per_magnetic_atom": 0}, {"order": "spins opposed in 1/3 of the Ce–Ce pairs at 7.23 Å and none at 8.00 Å", "energy_meV_per_magnetic_atom": 0.0}, {"order": "spins opposed in 2/3 of the Ce–Ce pairs at 7.23 Å and all at 8.00 Å", "energy_meV_per_magnetic_atom": 0.0}, {"order": "spins opposed in 2/3 of the Ce–Ce pairs at 7.23 Å and none at 8.00 Å", "energy_meV_per_magnetic_atom": 0.1}]}, "ground_state": {"method": "r²SCAN+rVV10", "program": "dft", "energy_above_hull_meV_per_atom": 0}, "notes_on_the_results": {"notes": ["By their coarse meshes of k-points, the list's energies can be several meV off.", "The magnetic order is undecided, since the lowest states are too close to rank with confidence. One of them has opposed spins and no net moment, and the values are for another.", "This is the lowest state found from eight collinear starts. The list's distances and energies, per Ce, are from rougher runs with fewer k-points, on the structure relaxed from parallel spins. With the full k-points, and relaxed only where that promised a gain, the best other state (spins opposed in 2/3 of the pairs at 7.23 Å and all at 8.00 Å) lies within 0.1 meV per Ce of it. An order that turns over less often, as with two layers up and two down, or unevenly, as with one spin in four, lies closer to parallel spins, at 0.0 meV per Ce with the full k-points, but isn't counted as the best other state. The list leaves out further states, from +71 up.", "Beside the open 4f shell of trivalent Ce, the gap in r²SCAN+rVV10 usually opens at the 4f levels, and one of this size was typically a third of HSE06's in our tests."]}}